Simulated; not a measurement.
{"formula": "Cs2SnO2", "space_group": "P2_12_12_1", "property": "refractive index and optical absorption", "method": {"name": "r²SCAN+rVV10 by independent particles, moved to HSE06's gap, without excitons, local fields, phonons or spin–orbit coupling", "program": "dft", "known_error": "In our tests on 54 crystals with direct gaps over 1.2 eV, it missed the refractive index measured below the gap by 3% on average, while Abbe numbers were about a quarter too high, and absorption near the edge was often only half the measured."}, "notes": ["The onsets share the error of HSE06's gap. In our tests on 31 oxides and halides of Zn, Cd, Ga, In, Ge, Sn or Sb, HSE06's gap was nearly always narrower than the measured one, by 0.55 eV on average.", "Coordinates of k are in the reciprocal axes of the conventional cell.", "The remaining notes are on the crystal's structure and ground state.", "The gap in r²SCAN+rVV10 is typically 20 to 30% too narrow, by our tests."], "values": {"refractive_index_at_long_wavelengths": 1.98, "electronic_permittivity": 3.93, "refractive_index_at_589_nm": 2.1, "refractive_index_at_589_nm_by_polarisation": {"along a": 2.09, "along b": 2.15, "along c": 2.06}, "birefringence_at_long_wavelengths": 0.044, "birefringence_at_589_nm": 0.087, "abbe_number": 8.7, "onset_of_direct_absorption_at_1_per_μm_eV": 2.88, "onset_above_band_gap_eV": 0.01, "onset_of_direct_absorption_at_10_per_μm_eV": 3.17, "direct_absorption_at_589_nm_per_μm": 0, "efficiency_of_an_ideal_solar_cell_0.5_μm_thick_by_direct_absorption_percent": 6.0}, "structure": {"cell": {"a": 5.919, "b": 7.734, "c": 11.695}, "sites": [["Cs", "4a", 0.0064, 0.1445, 0.2392], ["Cs", "4a", 0.0095, 0.6047, 0.5874], ["Sn", "4a", 0.0027, 0.1153, 0.5583], ["O", "4a", 0.0185, 0.9239, 0.4437], ["O", "4a", 0.1682, 0.7923, 0.0444]], "relaxed_in": "r²SCAN+rVV10", "starting_structure": "a guess, made by putting other elements into another crystal's structure, and relaxing or resizing it with learned potentials"}, "ground_state": {"method": "r²SCAN+rVV10", "program": "dft", "energy_above_hull_meV_per_atom": 0, "magnetic_order": "none"}, "notes_on_the_results": {"notes": ["Every transition is moved up by 0.53 eV, which makes the least direct gap 2.88 eV, as in HSE06. That is also its band gap, to within 0.02 eV.", "The transition across r²SCAN+rVV10's least direct gap, at a point near k = (0, 0, 0.11), is weak: its Kane energy 2|p|²/m is 0.94 eV, as a mean over polarisations (0.75 along a, 2.1 along b and 0.00 along c). The first transition at that point whose mean Kane energy is 1 eV or more lies 1.73 eV higher.", "Some polarisation reaches 1 per μm at 2.88 eV, and at 3.09 eV all of them do, a spread of 0.21 eV. By axis, it is first reached at 2.88 eV along a, 2.88 eV along b and 3.09 eV along c.", "Up to 10 eV, the mean ε₂, smoothed by 0.1 eV, has peaks of 3.3 at 4.0 eV, 3.0 at 4.7 eV and 3.0 at 6.5 eV.", "Sunlight (AM1.5G) offers 2.7 mA/cm² above the band gap of 2.86 eV, of which a film 500 nm thick on a mirror, with no reflection at its front, absorbs 2.5. With only the radiative loss of a perfect absorber with that gap, a film's efficiency would be 6.0%."]}, "run_times": {"this_property": ["HSE06 single point with band energies (20 atoms, 16 k-points, bands at 6 k-points): 38 s on 32 vCPUs (Intel Xeon).", "r²SCAN+rVV10 single point with independent-particle optics (20 atoms, 36 k-points, 18-point k-mesh for the optics, 184 bands, k·p interpolation between the k-points): 2.1 min on 4 vCPUs (Intel Xeon).", "r²SCAN+rVV10 single point with independent-particle optics (20 atoms, 36 k-points, 1 k-point for the optics, 36 empty bands): 90 s on 4 vCPUs (Intel Xeon).", "Together these used 35 vCPU-minutes."]}}